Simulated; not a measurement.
{"formula": "MnPdF6", "space_group": "R-3", "property": "Bader charges", "method": {"name": "r²SCAN+U (U = 1.7 eV on Mn), with Bader's analysis of the density", "program": "our DFT code", "known_error": "In our tests on over 100 crystals, our DFT code's and VASP's mean charges of an element differed by 0.01 e in the median, and by about 0.3 e at most, in perchlorates, where our DFT code's match a calculation with all the electrons."}, "notes": ["A Bader charge is not an oxidation state: in a salt it's usually smaller, and in an alloy it also counts how the atoms share the space.", "Our own script averages the atoms' charges, and gives any maximum of the density on a bond between two like atoms of a non-metal or metalloid to those atoms.", "The remaining notes are on the crystal's structure and ground state.", "r²SCAN+U can choose the wrong magnetic order, or give one to a crystal that really has none."], "caution": "The crystal's structure or ground state is in some doubt; see the notes after the results.", "values": {"mean_charges_e": {"Mn": 2.26, "Pd": 1.45, "F": -0.62}, "mean_basin_volumes_Å3": {"Mn": 6.3, "Pd": 14.2, "F": 13.1}}, "structure": {"cell": {"a": 4.992, "c": 13.768}, "sites": [["Mn", "3a", 0, 0, 0], ["Pd", "3b", 0, 0, 0.5], ["F", "18f", -0.0352, 0.3349, 0.2569]], "relaxed_in": "r²SCAN+U (U = 1.7 eV on Mn)", "starting_structure": "a calculated one, made by putting other elements into a structure from the Materials Project or the Crystallography Open Database and relaxing it with the learned potential PET-OMat"}, "ground_state": {"method": "r²SCAN+U", "program": "our DFT code", "energy_above_hull_meV_per_atom": null, "magnetic_order": "antiferromagnetic", "kind_of_order_is_decided_in_this_method": false}, "notes_on_the_results": {"notes": ["The remaining notes are on the crystal's structure and ground state.", "In its magnetic order, a distortion shifts atoms by up to 0.02 Å, which is averaged out in the structure that is given.", "The crystal has moments on Pd, which has no U, and in our tests on such compounds the gap in r²SCAN+U was typically a third of HSE06's.", "The search for the ground state also went on from the structure and moments of another calculation of this crystal, which had ended lower than its usual starts, and whose times aren't counted here. That calculation began from its own structure, in space group R-3, which may have been a measured one."]}, "run_times": {"this_property": ["Our DFT code, r²SCAN+U single point with Bader charges (16 atoms, 224 k-points, spin-polarised): 4.5 min on 4 vCPUs (Intel Xeon)."]}}